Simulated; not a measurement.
{"formula": "Cu2AuZn2", "space_group": "P4/mbm", "property": "electric field gradients and quadrupole couplings", "method": {"name": "r²SCAN", "program": "dft", "known_error": "In our tests on 74 crystals, 83 quadrupole couplings of various elements lay typically 10% from the measured ones, and within 25% four times in five, though small ones can be far off."}, "notes": ["Spin–orbit coupling is left out, which can move the gradients at and beside Au. In our tests it moved some heavy elements' by next to nothing, and Bi's in Bi₂Se₃ by over half."], "caution": "Some of these results are doubtful; see the notes after them.", "structure": {"cell": {"a": 6.98, "c": 2.799}, "sites": [["Cu", "4g", 0.126, 0.626, 0], ["Au", "2a", 0, 0, 0], ["Zn", "4h", 0.3303, 0.8303, 0.5]], "relaxed_in": "r²SCAN", "starting_structure": "a calculated one from the Alexandria database"}, "values": {"sites": null}, "ground_state": {"method": "r²SCAN", "program": "dft", "energy_above_hull_meV_per_atom": 67, "magnetic_order": "none"}, "notes_on_the_results": {"notes": ["The gradients are for atoms at rest. Vzz is the tensor's principal value of largest size, in 10²¹ V/m², and η its asymmetry. C_Q is the size of eQVzz/h, for ¹⁹⁷Au, which has spin 3/2 and Q = +547 mb (Stone, IAEA, INDC(NDS)-0833, 2021). None is given as a value, since a gradient at Au didn't settle.", "The gradient at Au didn't settle, since its Vzz of about +0.17 changes by 0.64 on a coarser mesh of k-points.", "Vzz at other sites: Cu −1.93, Zn +3.71.", "At another element's site that isn't called unsure, a coarser mesh of k-points may change the gradient by up to a quarter, or by 0.04 × 10²¹ V/m² where it is small.", "The remaining notes are on the crystal's structure and ground state.", "Another structure of this formula, one from Alexandria in space group C2/m, lies 57 meV per atom below the crystal."]}, "run_times": {"this_property": ["r²SCAN single point with electric field gradients (10 atoms, 2,916 k-points, 800 eV cutoff): 1.7 min on 16 vCPUs (Intel Xeon).", "r²SCAN single point with electric field gradients (10 atoms, 1,372 k-points, 800 eV cutoff): 2.6 min on 4 vCPUs (Intel Xeon).", "Together these used 37 vCPU-minutes."]}}